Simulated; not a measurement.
{"formula": "Cs2BaNp2S7", "space_group": "I4/mmm", "property": "altermagnetism and spin splitting", "method": {"name": "r²SCAN+rVV10", "program": "dft", "known_error": "Its classing of a given order agreed with a second analysis for all 137 antiferromagnets in our tests, so it is as sure as the calculated order and structure."}, "notes": ["These values belong to the calculated collinear order, which may well not be the real one, and another order would have others.", "The values leave out spin–orbit coupling.", "The remaining notes are on the crystal's structure and ground state.", "A partly filled 5f shell has several states in r²SCAN, and a calculation can end in one that is up to 0.1 eV per atom above the lowest, with another gap and another ranking of the magnetic orders.", "The moments on neptunium are the spins alone, without the orbital moment, which opposes the spin and is usually as large or larger. The real moments on neptunium, and their order, may be quite different, or they may vanish.", "r²SCAN puts the filled 5f levels of neptunium too high and the empty ones too low, so the real gap may be much wider than r²SCAN's.", "With spin–orbit coupling a gap in r²SCAN+rVV10 is usually too narrow, so it needn't be nearer the real one than the gap without.", "r²SCAN+rVV10 can choose the wrong magnetic order, or give one to a crystal that really has none."], "caution": "The crystal's structure or ground state is in some doubt; see the notes after the results.", "values": {"is_altermagnet": false, "largest_spin_moment_within_a_sphere_μB": 2.26}, "structure": {"cell": {"a": 5.23, "c": 27.024}, "sites": [["Cs", "4e", 0, 0, 0.1836], ["Ba", "2a", 0, 0, 0], ["Np", "4e", 0, 0, 0.4052], ["S", "2b", 0, 0, 0.5], ["S", "4e", 0, 0, 0.3148], ["S", "8g", 0, 0.5, 0.0854]], "relaxed_in": "r²SCAN+rVV10", "starting_structure": "a calculated one from the Alexandria database"}, "ground_state": {"method": "r²SCAN+rVV10", "program": "dft", "energy_above_hull_meV_per_atom": 70, "magnetic_order": "antiferromagnetic"}, "notes_on_the_results": {"notes": ["In the calculated order, spins are opposed in all of the Np–Np pairs at 5.12 Å and in half at 5.23 Å. The real crystal's pattern can be another.", "It isn't an altermagnet, since a translation takes one spin's atoms to the other's, which makes the two spins' bands the same at every k-point. None of the orders that were searched is one.", "The remaining notes are on the crystal's structure and ground state.", "In its magnetic order, a distortion strains the crystal by up to 0.5% and shifts atoms by up to 0.02 Å, which is averaged out in the structure that is given."]}}